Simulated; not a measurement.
{"formula": "Rb2NaAlF6", "space_group": "Fm-3m", "property": "Bader charges", "method": {"name": "r²SCAN, with Bader's analysis of the density", "program": "our DFT code", "known_error": "In our tests on over 100 crystals, our DFT code's and VASP's mean charges of an element differed by 0.01 e in the median, and by about 0.3 e at most, in perchlorates, where our DFT code's match a calculation with all the electrons."}, "notes": ["A Bader charge is not an oxidation state: in a salt it's usually smaller, and in an alloy it also counts how the atoms share the space.", "Our own script averages the atoms' charges, and gives any maximum of the density on a bond between two like atoms of a non-metal or metalloid to those atoms.", "The remaining notes are on the crystal's structure and ground state.", "The gap of a halide in r²SCAN is typically 25 to 35% too narrow, by our tests."], "structure": {"cell": {"a": 8.271}, "sites": [["Rb", "8c", 0.25, 0.25, 0.25], ["Na", "4a", 0, 0, 0], ["Al", "4b", 0.5, 0.5, 0.5], ["F", "24e", 0.2794, 0, 0]], "relaxed_in": "r²SCAN", "starting_structure": "a calculated one from the Materials Project"}, "values": {"mean_charges_e": {"Rb": 0.9, "Na": 0.91, "Al": 2.63, "F": -0.89}, "mean_basin_volumes_Å3": {"Rb": 22.5, "Na": 8.1, "Al": 3.0, "F": 14.2}}, "ground_state": {"method": "r²SCAN", "program": "our DFT code", "energy_above_hull_meV_per_atom": 0, "magnetic_order": "none"}, "run_times": {"this_property": ["Our DFT code, r²SCAN single point with Bader charges (10 atoms, 7×7×7 k-mesh): 6 s on 4 vCPUs (AMD EPYC)."]}}